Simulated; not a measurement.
{"formula": "Ni3Zn2Ge", "space_group": "Cmmm", "property": "orbital make-up of the electronic states", "method": {"name": "r²SCAN, with Löwdin's projections of the states", "program": "our DFT code", "known_error": "In our tests on 61 crystals, our DFT code and VASP agreed within 0.05 eV on a centre and 1 point on a share nine times in ten, but another choice of orbitals often changes a share by 10 to 60% of itself, and typically moves a centre by 0.1 eV, or by 0.3 for an early metal's d and 0.7 for a metal's p."}, "notes": ["Our DFT code projects the states on free atoms' orbitals, made orthogonal by Löwdin's method, and our own script averages over energy, so counts and shares are approximate.", "A shell's centre is the mean energy of the middle 80% of its filled states, over all its element's atoms, and its marks are the means around their 10% and 90% points. Its count includes its share of the bonds, so a formally empty shell has one too.", "In our tests against measurement (in arXiv:1505.05245 and arXiv:2007.11150), r²SCAN put the d states of Zn and Cd 1.6 to 3.2 eV too high.", "Energies are from the Fermi level, and states are counted down to −12 eV, or −17 for Zn 3d, Ge 4s and Ge 4p. A shell may have gaps between its marks, so its centre is a mean and needn't be a level. Weight in a distant band can pull a mark far out, and the centre too.", "Densities of states are of both spins, and are converged to about 5%, except beside narrow peaks and in dips. Those at the Fermi level are averaged over about 0.1 eV, so beside a steep edge they take in its tail.", "The rest of the states lies in shells that aren't named, such as most elements' outer s, or in no orbital, as between the atoms. Most metals' empty p shells aren't projected on, so their neighbours' counts and shares take in part of that weight."], "caution": "The crystal's structure or ground state is in some doubt; see the notes after the results.", "structure": {"cell": {"a": 4.031, "b": 12.146, "c": 2.891}, "sites": [["Ni", "2a", 0, 0, 0], ["Ni", "4i", 0, 0.344, 0], ["Zn", "4j", 0, 0.1749, 0.5], ["Ge", "2c", 0.5, 0, 0.5]], "relaxed_in": "r²SCAN", "starting_structure": "a calculated one from the Alexandria database"}, "values": {"filled_shells": {"Ni 3d": {"electrons_per_atom": 9.0, "centre_eV": -2.04, "lower_mark_eV": -3.8, "upper_mark_eV": -0.9}, "Zn 3d": {"electrons_per_atom": 10.0, "centre_eV": -7.58, "lower_mark_eV": -8.0, "upper_mark_eV": -6.9}, "Ge 4s": {"electrons_per_atom": 1.5, "centre_eV": -10.01, "lower_mark_eV": -12.4, "upper_mark_eV": -4.9}, "Ge 4p": {"electrons_per_atom": 3.3, "centre_eV": -4.93, "lower_mark_eV": -8.6, "upper_mark_eV": -1.5}}, "states_at_the_fermi_level_per_eV_per_atom": 0.49, "mean_states_per_eV_per_atom_in_ranges_from_the_fermi_level": {"−1.5 to 0 eV": 0.94, "−0.3 to 0 eV": 0.59, "0 to 0.3 eV": 0.42, "0 to 1.5 eV": 0.3}, "shares_at_the_fermi_level_percent": {"Ni 3d": 61, "Ge 4p": 11, "Ge 4s": 3, "Zn 3d": 1, "the rest": 24}, "states_at_the_fermi_level_per_eV_per_atom_of_its_element": {"Ni 3d": 0.6, "Zn 3d": 0.011, "Ge 4s": 0.077, "Ge 4p": 0.33}}, "ground_state": {"method": "r²SCAN", "program": "our DFT code", "energy_above_hull_meV_per_atom": 29, "magnetic_order": "none"}, "notes_on_the_results": {"notes": ["Within 1.5 eV of the Fermi level the density of states, per eV and atom and averaged over about 0.1 eV, is highest (2.63) at −1.40 eV. It stays above half of that from −2.83 to −1.23 eV, which reaches beyond those 1.5 eV. Within 1.5 eV of the Fermi level it is lowest (0.21) at +1.45 eV.", "The remaining notes are on the crystal's structure and ground state.", "Another structure of this formula, one from Alexandria in space group P-3m1, lies 13 meV per atom below the crystal."]}, "run_times": {"this_property": ["Our DFT code, r²SCAN single point with density of states (6 atoms, 972 k-points, 6,647-point k-mesh for the density of states): 18 s on 16 vCPUs (AMD EPYC)."]}}